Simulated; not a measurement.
{"formula": "CaAgBi", "space_group": "P6_3mc", "property": "self-trapping of a carrier as a small polaron", "of": {"carrier": "hole"}, "method": {"name": "r²SCAN+rVV10 supercell at one k-point, searched from several distortions in PBEsol, with the carrier's self-interaction avoided by taking its energy from an orbital of the distorted, neutral cell and its forces from a run with a twentieth of it", "program": "VASP 6.6.1, with our DFT code for the permittivities", "known_error": "In 34 cases in oxides and halides, of which only three were free holes, it agreed with measurement on whether a carrier traps itself."}, "notes": ["A starting distortion around a single atom was calculated for Bi and Ag, and for no other element.", "The values leave out spin–orbit coupling."], "caution": "The crystal's structure or ground state is in some doubt; see the notes after the results.", "structure": {"cell": {"a": 4.826, "c": 7.761}, "sites": [["Ca", "2a", 0, 0, 0], ["Ag", "2b", "1/3", "2/3", 0.1828], ["Bi", "2b", "1/3", "2/3", 0.7842]], "relaxed_in": "r²SCAN+rVV10", "starting_structure": "a calculated one from the Materials Project"}, "values": {"trapping_energy_eV": 0.0}, "ground_state": {"method": "r²SCAN+rVV10", "program": "our DFT code", "energy_above_hull_meV_per_atom": 0, "magnetic_order": "none"}, "notes_on_the_results": {"notes": ["The supercell has 48 atoms, and its images lie 9.7 Å apart. In that cell, at one mean-value k-point, away from Γ, VASP relaxed two starting distortions with PBEsol, in which none bound the hole, and then the likeliest of them with r²SCAN+rVV10. In r²SCAN+rVV10, at that k-point, the undistorted cell's highest filled orbital is 64% on Bi, 25% on Ag and 11% on Ca, counting only what lies within spheres about the atoms.", "No self-trapped hole was found. From the likeliest starting structure it spread too far to count as localised in both functionals, even when the forces that it exerts on the atoms were artificially increased. So the trapping energy is given as 0. A large polaron, wider than the cell, isn't ruled out.", "The remaining notes are on the crystal's structure and ground state.", "In r²SCAN+rVV10, a gap as narrow as this crystal's is often half the real one, or less.", "Spin–orbit coupling takes the ground state's density of states at the Fermi level from 0.00 to 0.04 per eV per atom."]}, "run_times": {"this_property": ["Our DFT code, r²SCAN single point, 2 runs (6 atoms): 6 s (75 k-points) and 9 s (320 k-points) on 4 vCPUs (AMD EPYC).", "Our DFT code, r²SCAN single point with band energies, 5 runs (6 atoms, 196 k-points): from 9 s (bands at 3 k-points) to 20 s (bands at 88 k-points) on 4 vCPUs (AMD EPYC), summing to 63 s.", "Our DFT code, r²SCAN DFPT permittivity and Born charges with their ground state (6 atoms, 75 k-points): 3.6 min on 4 vCPUs (AMD EPYC).", "Our DFT code, r²SCAN DFPT Γ-point phonons with their ground state (6 atoms, 75 k-points): 12 min on 4 vCPUs (AMD EPYC)."]}}